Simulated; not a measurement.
{"formula": "MgAu6Zn6", "space_group": "P6/mmm", "property": "orbital make-up of the electronic states", "method": {"name": "r²SCAN, with Löwdin's projections of the states", "program": "our DFT code", "known_error": "In our tests on 61 crystals, our DFT code and VASP agreed within 0.05 eV on a centre and 1 point on a share nine times in ten, but another choice of orbitals often changes a share by 10 to 60% of itself, and typically moves a centre by 0.1 eV, or by 0.3 for an early metal's d and 0.7 for a metal's p."}, "notes": ["Our DFT code projects the states on free atoms' orbitals, made orthogonal by Löwdin's method, and our own script averages over energy, so counts and shares are approximate.", "A shell's centre is the mean energy of the middle 80% of its filled states, over all its element's atoms, and its marks are the means around their 10% and 90% points. Its count includes its share of the bonds, so a formally empty shell has one too.", "In our tests against measurement (in arXiv:1505.05245 and arXiv:2007.11150), r²SCAN put the d states of Zn and Cd 1.6 to 3.2 eV too high.", "Energies are from the Fermi level, and states are counted down to −12 eV, or −17 for Zn 3d. A shell may have gaps between its marks, so its centre is a mean and needn't be a level. Weight in a distant band can pull a mark far out, and the centre too.", "Densities of states are of both spins, and are converged to about 5%, except beside narrow peaks and in dips. Those at the Fermi level are averaged over about 0.1 eV, so beside a steep edge they take in its tail.", "These states are calculated without spin–orbit coupling, which would split Au 5d."], "caution": "Some of these results are doubtful; see the notes after them.", "structure": {"cell": {"a": 5.242, "c": 8.875}, "sites": [["Mg", "1a", 0, 0, 0], ["Au", "2c", "1/3", "2/3", 0], ["Au", "2d", "1/3", "2/3", 0.5], ["Au", "2e", 0, 0, 0.3328], ["Zn", "6i", 0.5, 0, 0.2485]], "relaxed_in": "r²SCAN", "starting_structure": "a calculated one from the Alexandria database"}, "values": {"filled_shells": {"Au 5d": {"electrons_per_atom": 9.8, "centre_eV": -4.81, "lower_mark_eV": -6.6, "upper_mark_eV": -3.4}, "Zn 3d": {"electrons_per_atom": 10.0, "centre_eV": -7.85, "lower_mark_eV": -8.4, "upper_mark_eV": -6.9}}, "states_at_the_fermi_level_per_eV_per_atom": 0.26, "mean_states_per_eV_per_atom_in_ranges_from_the_fermi_level": {"−1.5 to 0 eV": 0.27, "−0.3 to 0 eV": 0.29, "0 to 0.3 eV": 0.25, "0 to 1.5 eV": 0.22}, "shares_at_the_fermi_level_percent": {"Au 5d": 10, "Zn 3d": 1, "the rest": 89}, "states_at_the_fermi_level_per_eV_per_atom_of_its_element": {"Au 5d": 0.055, "Zn 3d": 0.007}}, "ground_state": {"method": "r²SCAN", "program": "our DFT code", "energy_above_hull_meV_per_atom": 27, "magnetic_order": "none"}, "notes_on_the_results": {"notes": ["Within 1.5 eV of the Fermi level the density of states, per eV and atom and averaged over about 0.1 eV, is highest (0.32) at −0.35 eV. Within 1.5 eV of the Fermi level it is lowest (0.13) at +0.75 eV.", "The rest of the states lies in shells that aren't named, such as most elements' outer s, or in no orbital, as between the atoms. At the Fermi level it is so large that the named shells are a poor description. Most metals' empty p shells aren't projected on, so their neighbours' counts and shares take in part of that weight."]}, "run_times": {"this_property": ["Our DFT code, r²SCAN single point with density of states (13 atoms, 256 k-points, 1,800-point k-mesh for the density of states): 21 s on 16 vCPUs (Intel Xeon)."]}}